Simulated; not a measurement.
{"formula": "Ca2GaAl", "space_group": "P4/mmm", "property": "Bader charges", "method": {"name": "r²SCAN, with Bader's analysis of the density", "program": "our DFT code", "known_error": "In our tests on over 100 crystals, our DFT code's and VASP's mean charges of an element differed by 0.01 e in the median, and by about 0.3 e at most, in perchlorates, where our DFT code's match a calculation with all the electrons."}, "notes": ["A Bader charge is not an oxidation state: in a salt it's usually smaller, and in an alloy it also counts how the atoms share the space.", "Our own script averages the atoms' charges, and gives any maximum of the density on a bond between two like atoms of a non-metal or metalloid to those atoms.", "Electrons between the atoms, as in an electride, count as an atom's unless the density has a maximum there."], "structure": {"cell": {"a": 3.677, "c": 7.373}, "sites": [["Ca", "2g", 0, 0, 0.2426], ["Ga", "1c", 0.5, 0.5, 0], ["Al", "1d", 0.5, 0.5, 0.5]], "relaxed_in": "r²SCAN", "starting_structure": "a calculated one from the Alexandria database"}, "values": {"mean_charges_e": {"Ca": 1.29, "Ga": -1.34, "Al": -1.23}, "mean_basin_volumes_Å3": {"Ca": 14.9, "Ga": 34.1, "Al": 35.8}}, "ground_state": {"method": "r²SCAN", "program": "our DFT code", "energy_above_hull_meV_per_atom": 85, "magnetic_order": "none"}, "notes_on_the_results": {"notes": ["The remaining notes are on the crystal's structure and ground state.", "Another structure of this formula, one from Alexandria in space group Cmcm, lies 65 meV per atom below the crystal."]}, "run_times": {"this_property": ["Our DFT code, r²SCAN single point with Bader charges (4 atoms, 2,028 k-points): 19 s on 4 vCPUs (Intel Xeon)."]}}